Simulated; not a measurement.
{"material": "MoS₂ on PbI₂", "family": "stacked monolayers of unlike semiconductors", "design": {"first": "PbI2", "second": "MoS2"}, "what": "The band offsets of one monolayer on another. The barrier for an electron is the second sheet's conduction edge less the first's, and for a hole the first's valence edge less the second's. Where a sheet's two faces are of different elements, the one named last faces the other sheet. A polar sheet's free structure may be given either way up. No sheet's stability was tested. Structures are Cartesian, in Å.", "method": "The programs are VASP 6.6.1 (our patched build r9) and our DFT code, both without spin polarisation. Each free sheet is relaxed in r²SCAN+rVV10 in VASP, within its structure type, after a rough relaxation in PBEsol. Its band edges against the vacuum are from HSE06 in VASP, plus a shift by spin–orbit coupling. Its r²SCAN edges, which are given for comparison, are also VASP's, without the coupling. For PbI₂, the spin–orbit shift is the difference between HSE06's bands with and without the coupling, in our DFT code. That sheet's bands are then interpolated onto a finer k-mesh, with the help of r²SCAN's bands with the coupling, also from our DFT code. For MoS₂, the spin–orbit shift is from r²SCAN in VASP. A slightly strained common cell gives the spacing, the binding and the dipole that joining makes, which is added to the offsets. The stack is relaxed in r²SCAN+rVV10 in VASP, with no dipole correction. Its binding and dipole are from single points in r²SCAN+rVV10 in our DFT code, with a dipole correction and without spin–orbit coupling. The common cell stands for a twisted or incommensurate stack, on which the spacing and binding depend. The sheets' mixing of states and screening of each other are left out, as are excitons, and an alloy is one ordered cell. The check against measurements used only VASP, with spin–orbit shifts from r²SCAN, so the steps in our DFT code are untested against measurement.", "check_against_measurements": {"summary": "No barrier for electrons was scored against a measurement in this family. Five between dichalcogenides of Mo, W or Pt were missed by 0.07 eV on average (Baranowski 2017, Li 2021, Catanzaro 2023, Zhao 2024, Zhang 2025). The one that was found for another sheet, from MoS₂ into BN, is converted from two measurements for holes that disagree (Xing 2020, Huberich 2026), and the calculation is 1.3 eV under their mean. The barrier for holes failed its check, mostly through doubtful measurements that it missed by up to 2.8 eV, as from WSe₂ into SnS₂ (Zribi 2019). It was 0.4 to 0.5 eV too small into BN from three dichalcogenides (Ulstrup 2019, Sushko 2020, Magorrian 2022), and 0.4 too large from MoSe₂ into PbI₂ (Xiao 2020). From WS₂ into GaS it is 0.97 eV, against 0.58 for stoichiometric GaS and 0.92 for a sulphur-poor film (Lu 2021). The least change below is a guess from those misses. No binding energy was checked.", "properties": {"barrier for electrons": {"bar": "unchecked", "least_change_taken_as_resolved": "0.6 eV"}}, "failed": {"barrier for holes": "an error in a change of 1.12 eV, against a bar of 0.35 and 1.07 for predicting no change, mostly through three doubtful measurements among nine"}}, "caution": "Some of these results are doubtful; see the notes after them.", "first": {"name": "PbI2", "formula": "PbI2", "structure_type": "octahedra, like CdI₂", "edges_against_the_facing_vacuum_eV": {"r2SCAN": {"valence": -6.648, "conduction": -3.652}, "HSE06": {"valence": -6.923, "conduction": -3.611}, "HSE06_with_spin_orbit_shift": {"valence": -6.747, "conduction": -4.297}}, "edges_in_this_cell's_zone": ["0.29 Å⁻¹ from Γ", "Γ"], "gap_eV": 2.45, "least_direct_gap_eV": 2.702, "vacuum_rise_from_far_to_facing_side_eV": 0.0, "before_relaxing": {"symbols": ["I", "Pb", "I"], "cell": [[4.4902, 0.0, 0.0], [-2.2451, 3.888627, 0.0], [0.0, 0.0, 17.543427]], "positions": [[0.0, 2.592418, 7.0], [0.0, 0.0, 8.771713], [2.2451, 1.296209, 10.543427]]}, "relaxed": {"symbols": ["I", "Pb", "I"], "cell": [[4.564774, 0.0, 0.0], [-2.282387, 3.95321, 0.0], [0.0, 0.0, 17.767776]], "positions": [[-0.0, 2.635473, 7.0], [-0.0, 0.0, 8.883888], [2.282387, 1.317737, 10.767776]]}}, "second": {"name": "MoS2", "formula": "MoS2", "structure_type": "trigonal prisms, like MoS₂", "edges_against_the_facing_vacuum_eV": {"r2SCAN": {"valence": -6.111, "conduction": -4.344}, "HSE06": {"valence": -6.361, "conduction": -4.207}, "HSE06_with_spin_orbit_shift": {"valence": -6.286, "conduction": -4.212}}, "edges_in_this_cell's_zone": ["K", "K"], "gap_eV": 2.074, "least_direct_gap_eV": 2.074, "vacuum_rise_from_far_to_facing_side_eV": 0.0, "before_relaxing": {"symbols": ["S", "Mo", "S"], "cell": [[3.1571, 0.0, 0.0], [-1.57855, 2.734129, 0.0], [0.0, 0.0, 17.153204]], "positions": [[-0.0, 1.822753, 7.0], [0.0, 0.0, 8.576602], [-0.0, 1.822753, 10.153204]]}, "relaxed": {"symbols": ["S", "Mo", "S"], "cell": [[3.174149, 0.0, 0.0], [-1.587075, 2.748894, 0.0], [0.0, 0.0, 17.111484]], "positions": [[-0.0, 1.832596, 7.0], [-0.0, 0.0, 8.555742], [-0.0, 1.832596, 10.111484]]}}, "alignment": "type II, with electrons in PbI₂ and holes in MoS₂, 1.91 eV apart", "barriers_from_first_into_second_eV": {"electron": 0.166, "hole": -0.542}, "stack": {"principal_strains": [[0.0052, 0.0052], [-0.0051, -0.0051]], "spacing_A": 3.591, "rigid_binding_meV_per_A2": 11.76, "rise_of_second_sheet_by_the_dipole_eV": 0.081, "before_relaxing": {"symbols": ["I", "Pb", "I", "I", "Pb", "I", "I", "Pb", "I", "I", "Pb", "I", "I", "Pb", "I", "I", "Pb", "I", "I", "Pb", "I", "I", "Pb", "I", "I", "Pb", "I", "S", "Mo", "S", "S", "Mo", "S", "S", "Mo", "S", "S", "Mo", "S", "S", "Mo", "S", "S", "Mo", "S", "S", "Mo", "S", "S", "Mo", "S", "S", "Mo", "S", "S", "Mo", "S", "S", "Mo", "S", "S", "Mo", "S", "S", "Mo", "S", "S", "Mo", "S", "S", "Mo", "S", "S", "Mo", "S", "S", "Mo", "S", "S", "Mo", "S", "S", "Mo", "S"], "cell": [[13.76524, 0.0, 0.0], [-6.88262, 11.921048, 0.0], [0.0, 0.0, 24.41626]], "positions": [[0.0, 2.649121, 7.0], [0.0, 0.0, 8.883888], [2.294207, 1.324561, 10.767776], [-2.294206, 6.622804, 7.0], [-2.294207, 3.973683, 8.883888], [0.0, 5.298244, 10.767776], [-4.588413, 10.596487, 7.0], [-4.588413, 7.947365, 8.883888], [-2.294206, 9.271927, 10.767776], [4.588413, 2.649121, 7.0], [4.588413, 0.0, 8.883888], [6.88262, 1.324561, 10.767776], [2.294207, 6.622804, 7.0], [2.294207, 3.973683, 8.883888], [4.588413, 5.298244, 10.767776], [0.0, 10.596487, 7.0], [0.0, 7.947365, 8.883888], [2.294207, 9.271927, 10.767776], [9.176827, 2.649121, 7.0], [9.176827, 0.0, 8.883888], [11.471033, 1.324561, 10.767776], [6.88262, 6.622804, 7.0], [6.88262, 3.973683, 8.883888], [9.176827, 5.298244, 10.767776], [4.588414, 10.596487, 7.0], [4.588414, 7.947365, 8.883888], [6.88262, 9.271927, 10.767776], [10.452808, 0.588283, 17.41626], [11.539538, 2.052271, 15.860518], [10.452808, 0.588283, 14.304776], [8.279349, 5.607671, 17.41626], [9.366079, 7.07166, 15.860518], [8.279349, 5.607671, 14.304776], [7.917106, 2.470553, 17.41626], [9.003836, 3.934542, 15.860518], [7.917106, 2.470553, 14.304776], [0.672243, 11.254484, 17.41626], [8.641593, 0.797424, 15.860518], [0.672243, 11.254484, 14.304776], [5.743647, 7.489942, 17.41626], [6.830377, 8.95393, 15.860518], [5.743647, 7.489942, 14.304776], [5.381404, 4.352824, 17.41626], [6.468134, 5.816812, 15.860518], [5.381404, 4.352824, 14.304776], [5.019161, 1.215706, 17.41626], [6.105891, 2.679694, 15.860518], [5.019161, 1.215706, 14.304776], [3.207945, 9.372213, 17.41626], [4.294675, 10.836201, 15.860518], [3.207945, 9.372213, 14.304776], [2.845702, 6.235095, 17.41626], [3.932432, 7.699083, 15.860518], [2.845702, 6.235095, 14.304776], [2.483459, 3.097977, 17.41626], [3.570189, 4.561965, 15.860518], [2.483459, 3.097977, 14.304776], [-4.761404, 11.881907, 17.41626], [3.207945, 1.424847, 15.860518], [-4.761404, 11.881907, 14.304776], [0.31, 8.117366, 17.41626], [1.39673, 9.581354, 15.860518], [0.31, 8.117366, 14.304776], [-0.052243, 4.980248, 17.41626], [1.034487, 6.444236, 15.860518], [-0.052243, 4.980248, 14.304776], [-0.414487, 1.84313, 17.41626], [0.672243, 3.307118, 15.860518], [-0.414487, 1.84313, 14.304776], [6.105891, 10.62706, 17.41626], [0.31, 0.17, 15.860518], [6.105891, 10.62706, 14.304776], [-2.225702, 9.999636, 17.41626], [-1.138972, 11.463625, 15.860518], [-2.225702, 9.999636, 14.304776], [-2.587945, 6.862519, 17.41626], [-1.501216, 8.326507, 15.860518], [-2.587945, 6.862519, 14.304776], [10.815051, 3.725401, 17.41626], [-1.863459, 5.189389, 15.860518], [10.815051, 3.725401, 14.304776], [8.641593, 8.744789, 17.41626], [-4.036918, 10.208777, 15.860518], [8.641593, 8.744789, 14.304776]]}, "relaxed": {"symbols": ["I", "Pb", "I", "I", "Pb", "I", "I", "Pb", "I", "I", "Pb", "I", "I", "Pb", "I", "I", "Pb", "I", "I", "Pb", "I", "I", "Pb", "I", "I", "Pb", "I", "S", "Mo", "S", "S", "Mo", "S", "S", "Mo", "S", "S", "Mo", "S", "S", "Mo", "S", "S", "Mo", "S", "S", "Mo", "S", "S", "Mo", "S", "S", "Mo", "S", "S", "Mo", "S", "S", "Mo", "S", "S", "Mo", "S", "S", "Mo", "S", "S", "Mo", "S", "S", "Mo", "S", "S", "Mo", "S", "S", "Mo", "S", "S", "Mo", "S", "S", "Mo", "S"], "cell": [[13.76524, 0.0, 0.0], [-6.88262, 11.921048, 0.0], [0.0, 0.0, 24.470882]], "positions": [[0.001146, 2.648398, 7.000729], [-0.000256, 0.000647, 8.878999], [2.294917, 1.327823, 10.758822], [-2.295025, 6.622522, 7.0], [11.470398, 3.974558, 8.876976], [0.001019, 5.302619, 10.74431], [-4.588655, 10.596323, 7.001103], [-4.587434, 7.947799, 8.87772], [-2.295389, 9.265192, 10.750046], [4.589027, 2.64899, 7.001198], [4.588931, 0.000453, 8.878159], [6.88121, 1.322822, 10.761344], [2.294846, 6.623359, 7.000346], [2.293707, 3.973843, 8.877339], [4.58607, 5.302377, 10.757826], [-0.000215, 10.598105, 7.00074], [0.000137, 7.947096, 8.87626], [2.2869, 9.271777, 10.753181], [9.176354, 2.649126, 7.001039], [9.176231, -6.1e-05, 8.878374], [11.47443, 1.327507, 10.757792], [6.881579, 6.622357, 7.001191], [6.882589, 3.973726, 8.878272], [9.183232, 5.295531, 10.753807], [4.588471, 10.597388, 7.001338], [4.588351, 7.94651, 8.878485], [6.882954, 9.269899, 10.760877], [10.452922, 0.589826, 17.469891], [11.539904, 2.052202, 15.904708], [10.448563, 0.585754, 14.349027], [8.279534, 5.607781, 17.47013], [9.36639, 7.071762, 15.907229], [8.275854, 5.606793, 14.353619], [7.917192, 2.468881, 17.468804], [9.004977, 3.934393, 15.90865], [7.919003, 2.473438, 14.347527], [0.672091, 11.253311, 17.468583], [8.640357, 0.79661, 15.907646], [0.672062, 11.253275, 14.341094], [5.743401, 7.49164, 17.469097], [6.829869, 8.954749, 15.904481], [5.74361, 7.488832, 14.34222], [5.381168, 4.351654, 17.469314], [6.467222, 5.817342, 15.91042], [5.386062, 4.350187, 14.350376], [5.018665, 1.215612, 17.468797], [6.106189, 2.678243, 15.908077], [5.015763, 1.215662, 14.343372], [3.206959, 9.370345, 17.470322], [4.29468, 10.837326, 15.91158], [3.21405, 9.373568, 14.353311], [2.845816, 6.234356, 17.468184], [3.933011, 7.697674, 15.907346], [2.843562, 6.233894, 14.342005], [2.485291, 3.09847, 17.468857], [3.570627, 4.562151, 15.906208], [2.482938, 3.100746, 14.343382], [-4.760774, 11.882144, 17.468744], [3.207223, 1.424852, 15.905847], [-4.761545, 11.875937, 14.347926], [0.312096, 8.1177, 17.467315], [1.397009, 9.581276, 15.905475], [0.309629, 8.11737, 14.340291], [-0.0535, 4.98034, 17.470882], [1.034834, 6.445077, 15.908368], [-0.054112, 4.97859, 14.361265], [-0.41514, 1.842512, 17.468185], [0.673274, 3.306059, 15.91076], [-0.411646, 1.845463, 14.342452], [6.1053, 10.628457, 17.468648], [0.310095, 0.170777, 15.907188], [6.10363, 10.63218, 14.345819], [-2.225336, 10.000147, 17.470461], [-1.138013, 11.465262, 15.908641], [-2.224436, 10.003658, 14.356008], [-2.588465, 6.861719, 17.468737], [-1.500571, 8.325942, 15.907245], [-2.587713, 6.862776, 14.340777], [10.816281, 3.724492, 17.468089], [-1.865669, 5.189333, 15.908664], [10.815764, 3.725084, 14.341048], [8.640484, 8.744336, 17.468228], [-4.037296, 10.207595, 15.910381], [8.642769, 8.743374, 14.343168]]}}, "notes_on_the_results": {"warnings": ["One barrier is too near zero for this method to settle the type of alignment."]}, "run_times": ["HSE06 bands of a free sheet in our DFT code, on 12×12 k-points (3 atoms): 80 s on 16 vCPUs (Intel Xeon).", "HSE06 bands of a free sheet with spin–orbit coupling in our DFT code, on 12×12 k-points (3 atoms): 552 s on 16 vCPUs (Intel Xeon).", "r²SCAN bands of a free sheet with spin–orbit coupling in our DFT code, on 24×24 k-points (3 atoms): 36 s on 16 vCPUs (Intel Xeon).", "single point in r²SCAN+rVV10, in our DFT code, 2 runs (57 to 84 atoms): 29 to 62 s each on 16 vCPUs (AMD EPYC, Intel Xeon).", "single point in r²SCAN+rVV10, in our DFT code (27 atoms): 24 s on 8 vCPUs (AMD EPYC)."]}